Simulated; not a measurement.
{"formula": "Ba5Ir2O10", "space_group": "C222_1", "property": "infrared spectrum", "method": {"name": "PBEsol+U (U = 2.5 eV on Ir), from the harmonic vibrations at Γ and the Born charges", "program": "dft", "known_error": "In our tests of r²SCAN on 200 measured infrared and Raman lines of 41 crystals, half of the frequencies were within 1.6% and nine in ten within 7%, soft ones worst, but no intensity was compared with a measurement; none of those tests was on a magnet or was in PBEsol+U."}, "notes": ["By symmetry, the optical modes are 24A, seen in Raman spectra alone; and 26B1 + 24B2 + 25B3, seen in both Raman and infrared spectra.", "Only a few kinds of bond are examined in naming a mode's motion, so it may also stretch others.", "The magnetic order has less symmetry than the atoms, and the modes are averaged over its domains, so any splitting that it causes is left out.", "The lines are at their harmonic, transverse frequencies. Stability away from Γ wasn't calculated. Intensities are areas, averaged over directions and for a mole of the formula as it's written. A relative one has the largest as 100, and is null where symmetry forbids the line. Brackets give the direction of the field that is absorbed. Only the main shares of the kinetic energy are given.", "The values leave out spin–orbit coupling.", "The remaining notes are on the crystal's structure and ground state.", "The magnetic orders were compared without spin–orbit coupling, which is strong on Ir, and can change which is lowest.", "r²SCAN can choose the wrong magnetic order, or give one to a crystal that really has none."], "caution": "The crystal's structure or ground state is in some doubt; see the notes after the results.", "values": {"infrared_active_lines": 75, "strongest_line_cm-1": 645, "its_intensity_km_per_mol": 2455, "total_intensity_km_per_mol": 13769, "highest_polar_longitudinal_frequency_cm-1": 701, "lines": [{"frequency_cm-1": 38, "symmetry": "A", "relative_intensity": null, "raman_active": true, "kinetic_energy": "Ba 55%, Ir 28%, O 17%"}, {"frequency_cm-1": 38, "symmetry": "B1 (∥ c)", "relative_intensity": 0, "raman_active": true, "kinetic_energy": "Ba 53%, Ir 26%, O 21%"}, {"frequency_cm-1": 45, "symmetry": "B1 (∥ c)", "relative_intensity": 0, "raman_active": true, "kinetic_energy": "Ba 55%, Ir 27%, O 18%"}, {"frequency_cm-1": 46, "symmetry": "A", "relative_intensity": null, "raman_active": true, "kinetic_energy": "Ba 61%, Ir 25%"}, {"frequency_cm-1": 53, "symmetry": "B3 (∥ a)", "relative_intensity": 0, "raman_active": true, "kinetic_energy": "Ba 96%"}, {"frequency_cm-1": 58, "symmetry": "B1 (∥ c)", "relative_intensity": 2, "raman_active": true, "kinetic_energy": "Ba 86%"}, {"frequency_cm-1": 71, "symmetry": "B3 (∥ a)", "relative_intensity": 0, "raman_active": true, "kinetic_energy": "Ba 49%, O 43%"}, {"frequency_cm-1": 72, "symmetry": "B2 (∥ b)", "relative_intensity": 0, "raman_active": true, "kinetic_energy": "Ba 83%"}, {"frequency_cm-1": 73, "symmetry": "B3 (∥ a)", "relative_intensity": 0, "raman_active": true, "kinetic_energy": "Ba 48%, O 47%"}, {"frequency_cm-1": 76, "symmetry": "B2 (∥ b)", "relative_intensity": 2, "raman_active": true, "kinetic_energy": "Ba 42%, Ir 30%, O 28%"}, {"frequency_cm-1": 77, "symmetry": "B1 (∥ c)", "relative_intensity": 0, "raman_active": true, "kinetic_energy": "O 71%, Ba 27%", "motion": "turns Ir₂O₉ groups"}, {"frequency_cm-1": 83, "symmetry": "B3 (∥ a)", "relative_intensity": 0, "raman_active": true, "kinetic_energy": "Ba 55%, O 24%, Ir 21%"}, {"frequency_cm-1": 83, "symmetry": "B1 (∥ c)", "relative_intensity": 0, "raman_active": true, "kinetic_energy": "Ba 68%, O 17%, Ir 15%"}, {"frequency_cm-1": 85, "symmetry": "A", "relative_intensity": null, "raman_active": true, "kinetic_energy": "Ba 73%, Ir 18%"}, {"frequency_cm-1": 88, "symmetry": "B2 (∥ b)", "relative_intensity": 5, "raman_active": true, "kinetic_energy": "Ba 90%"}, {"frequency_cm-1": 88, "symmetry": "B3 (∥ a)", "relative_intensity": 3, "raman_active": true, "kinetic_energy": "Ba 48%, Ir 28%, O 24%"}, {"frequency_cm-1": 89, "symmetry": "B1 (∥ c)", "relative_intensity": 0, "raman_active": true, "kinetic_energy": "Ba 79%, O 16%"}, {"frequency_cm-1": 90, "symmetry": "A", "relative_intensity": null, "raman_active": true, "kinetic_energy": "Ba 78%"}, {"frequency_cm-1": 91, "symmetry": "B3 (∥ a)", "relative_intensity": 0, "raman_active": true, "kinetic_energy": "Ba 64%, Ir 18%, O 18%"}, {"frequency_cm-1": 91, "symmetry": "B1 (∥ c)", "relative_intensity": 0, "raman_active": true, "kinetic_energy": "Ba 44%, O 35%, Ir 21%"}, {"frequency_cm-1": 93, "symmetry": "B2 (∥ b)", "relative_intensity": 4, "raman_active": true, "kinetic_energy": "Ba 60%, O 23%, Ir 17%"}, {"frequency_cm-1": 98, "symmetry": "B2 (∥ b)", "relative_intensity": 11, "raman_active": true, "kinetic_energy": "Ba 72%, Ir 16%"}, {"frequency_cm-1": 100, "symmetry": "A", "relative_intensity": null, "raman_active": true, "kinetic_energy": "Ba 75%, Ir 17%"}, {"frequency_cm-1": 100, "symmetry": "B3 (∥ a)", "relative_intensity": 4, "raman_active": true, "kinetic_energy": "Ba 74%, Ir 19%"}, {"frequency_cm-1": 101, "symmetry": "B1 (∥ c)", "relative_intensity": 0, "raman_active": true, "kinetic_energy": "Ba 75%, Ir 16%"}, {"frequency_cm-1": 101, "symmetry": "B2 (∥ b)", "relative_intensity": 8, "raman_active": true, "kinetic_energy": "Ba 76%, Ir 16%"}, {"frequency_cm-1": 102, "symmetry": "A", "relative_intensity": null, "raman_active": true, "kinetic_energy": "Ba 69%, Ir 17%"}, {"frequency_cm-1": 104, "symmetry": "B3 (∥ a)", "relative_intensity": 10, "raman_active": true, "kinetic_energy": "Ba 71%, Ir 18%"}, {"frequency_cm-1": 106, "symmetry": "A", "relative_intensity": null, "raman_active": true, "kinetic_energy": "Ba 82%"}, {"frequency_cm-1": 106, "symmetry": "B1 (∥ c)", "relative_intensity": 0, "raman_active": true, "kinetic_energy": "Ba 79%, Ir 16%"}, {"frequency_cm-1": 115, "symmetry": "B2 (∥ b)", "relative_intensity": 0, "raman_active": true, "kinetic_energy": "Ba 67%, Ir 25%"}, {"frequency_cm-1": 118, "symmetry": "B3 (∥ a)", "relative_intensity": 2, "raman_active": true, "kinetic_energy": "Ba 79%, Ir 16%"}, {"frequency_cm-1": 119, "symmetry": "B1 (∥ c)", "relative_intensity": 2, "raman_active": true, "kinetic_energy": "Ba 75%, O 21%"}, {"frequency_cm-1": 122, "symmetry": "A", "relative_intensity": null, "raman_active": true, "kinetic_energy": "Ba 71%, O 27%"}, {"frequency_cm-1": 124, "symmetry": "B2 (∥ b)", "relative_intensity": 0, "raman_active": true, "kinetic_energy": "Ba 88%"}, {"frequency_cm-1": 128, "symmetry": "B3 (∥ a)", "relative_intensity": 0, "raman_active": true, "kinetic_energy": "Ba 93%"}, {"frequency_cm-1": 132, "symmetry": "A", "relative_intensity": null, "raman_active": true, "kinetic_energy": "Ba 66%, O 21%"}, {"frequency_cm-1": 132, "symmetry": "B2 (∥ b)", "relative_intensity": 6, "raman_active": true, "kinetic_energy": "O 86%", "motion": "bends Ir₂O₉ groups"}, {"frequency_cm-1": 136, "symmetry": "B3 (∥ a)", "relative_intensity": 0, "raman_active": true, "kinetic_energy": "Ba 54%, Ir 38%"}, {"frequency_cm-1": 136, "symmetry": "A", "relative_intensity": null, "raman_active": true, "kinetic_energy": "Ba 52%, O 31%, Ir 18%"}, {"frequency_cm-1": 150, "symmetry": "B1 (∥ c)", "relative_intensity": 0, "raman_active": true, "kinetic_energy": "O 75%, Ba 20%"}, {"frequency_cm-1": 150, "symmetry": "B1 (∥ c)", "relative_intensity": 28, "raman_active": true, "kinetic_energy": "Ba 69%, Ir 18%"}, {"frequency_cm-1": 161, "symmetry": "B2 (∥ b)", "relative_intensity": 5, "raman_active": true, "kinetic_energy": "O 80%"}, {"frequency_cm-1": 170, "symmetry": "A", "relative_intensity": null, "raman_active": true, "kinetic_energy": "Ir 55%, O 34%", "motion": "bends Ir₂O₉ groups"}, {"frequency_cm-1": 172, "symmetry": "B3 (∥ a)", "relative_intensity": 4, "raman_active": true, "kinetic_energy": "O 86%", "motion": "bends Ir₂O₉ groups"}, {"frequency_cm-1": 179, "symmetry": "B1 (∥ c)", "relative_intensity": 0, "raman_active": true, "kinetic_energy": "O 78%", "motion": "bends Ir₂O₉ groups"}, {"frequency_cm-1": 186, "symmetry": "B2 (∥ b)", "relative_intensity": 0, "raman_active": true, "kinetic_energy": "Ir 35%, O 34%, Ba 31%", "motion": "bends Ir₂O₉ groups"}, {"frequency_cm-1": 187, "symmetry": "A", "relative_intensity": null, "raman_active": true, "kinetic_energy": "O 98%", "motion": "bends Ir₂O₉ groups"}, {"frequency_cm-1": 190, "symmetry": "B2 (∥ b)", "relative_intensity": 0, "raman_active": true, "kinetic_energy": "O 87%", "motion": "bends Ir₂O₉ groups"}, {"frequency_cm-1": 218, "symmetry": "B3 (∥ a)", "relative_intensity": 18, "raman_active": true, "kinetic_energy": "O 92%"}, {"frequency_cm-1": 223, "symmetry": "A", "relative_intensity": null, "raman_active": true, "kinetic_energy": "O 90%"}, {"frequency_cm-1": 238, "symmetry": "A", "relative_intensity": null, "raman_active": true, "kinetic_energy": "O 74%, Ir 24%", "motion": "bends Ir₂O₉ groups"}, {"frequency_cm-1": 239, "symmetry": "B2 (∥ b)", "relative_intensity": 0, "raman_active": true, "kinetic_energy": "O 71%, Ir 27%", "motion": "bends Ir₂O₉ groups"}, {"frequency_cm-1": 243, "symmetry": "B1 (∥ c)", "relative_intensity": 0, "raman_active": true, "kinetic_energy": "O 74%, Ir 26%", "motion": "bends Ir₂O₉ groups"}, {"frequency_cm-1": 246, "symmetry": "B3 (∥ a)", "relative_intensity": 0, "raman_active": true, "kinetic_energy": "O 74%, Ir 24%", "motion": "bends Ir₂O₉ groups"}, {"frequency_cm-1": 264, "symmetry": "B3 (∥ a)", "relative_intensity": 0, "raman_active": true, "kinetic_energy": "O 99%", "motion": "bends Ir₂O₉ groups"}, {"frequency_cm-1": 265, "symmetry": "B1 (∥ c)", "relative_intensity": 0, "raman_active": true, "kinetic_energy": "O 99%", "motion": "bends Ir₂O₉ groups"}, {"frequency_cm-1": 270, "symmetry": "A", "relative_intensity": null, "raman_active": true, "kinetic_energy": "O 94%", "motion": "bends Ir₂O₉ groups"}, {"frequency_cm-1": 270, "symmetry": "B2 (∥ b)", "relative_intensity": 7, "raman_active": true, "kinetic_energy": "O 94%", "motion": "bends Ir₂O₉ groups"}, {"frequency_cm-1": 291, "symmetry": "B1 (∥ c)", "relative_intensity": 0, "raman_active": true, "kinetic_energy": "O 98%", "motion": "bends Ir₂O₉ groups"}, {"frequency_cm-1": 295, "symmetry": "B3 (∥ a)", "relative_intensity": 0, "raman_active": true, "kinetic_energy": "O 97%", "motion": "bends Ir₂O₉ groups"}, {"frequency_cm-1": 302, "symmetry": "B2 (∥ b)", "relative_intensity": 0, "raman_active": true, "kinetic_energy": "O 90%", "motion": "bends Ir₂O₉ groups"}, {"frequency_cm-1": 303, "symmetry": "B1 (∥ c)", "relative_intensity": 0, "raman_active": true, "kinetic_energy": "O 93%", "motion": "bends Ir₂O₉ groups"}, {"frequency_cm-1": 304, "symmetry": "B3 (∥ a)", "relative_intensity": 0, "raman_active": true, "kinetic_energy": "O 94%", "motion": "bends Ir₂O₉ groups"}, {"frequency_cm-1": 305, "symmetry": "A", "relative_intensity": null, "raman_active": true, "kinetic_energy": "O 92%", "motion": "bends Ir₂O₉ groups"}, {"frequency_cm-1": 320, "symmetry": "B2 (∥ b)", "relative_intensity": 7, "raman_active": true, "kinetic_energy": "O 88%", "motion": "bends Ir₂O₉ groups"}, {"frequency_cm-1": 322, "symmetry": "A", "relative_intensity": null, "raman_active": true, "kinetic_energy": "O 86%", "motion": "bends Ir₂O₉ groups"}, {"frequency_cm-1": 329, "symmetry": "B1 (∥ c)", "relative_intensity": 28, "raman_active": true, "kinetic_energy": "O 88%", "motion": "bends Ir₂O₉ groups"}, {"frequency_cm-1": 336, "symmetry": "B3 (∥ a)", "relative_intensity": 3, "raman_active": true, "kinetic_energy": "O 91%", "motion": "bends Ir₂O₉ groups"}, {"frequency_cm-1": 344, "symmetry": "B1 (∥ c)", "relative_intensity": 28, "raman_active": true, "kinetic_energy": "O 89%", "motion": "bends Ir₂O₉ groups"}, {"frequency_cm-1": 357, "symmetry": "B3 (∥ a)", "relative_intensity": 0, "raman_active": true, "kinetic_energy": "O 95%", "motion": "bends Ir₂O₉ groups"}, {"frequency_cm-1": 358, "symmetry": "B2 (∥ b)", "relative_intensity": 0, "raman_active": true, "kinetic_energy": "O 93%", "motion": "bends Ir₂O₉ groups"}, {"frequency_cm-1": 361, "symmetry": "A", "relative_intensity": null, "raman_active": true, "kinetic_energy": "O 96%", "motion": "bends Ir₂O₉ groups"}, {"frequency_cm-1": 386, "symmetry": "B1 (∥ c)", "relative_intensity": 54, "raman_active": true, "kinetic_energy": "O 97%"}, {"frequency_cm-1": 404, "symmetry": "B3 (∥ a)", "relative_intensity": 1, "raman_active": true, "kinetic_energy": "O 100%", "motion": "stretches Ir–O antisymmetrically"}, {"frequency_cm-1": 406, "symmetry": "B1 (∥ c)", "relative_intensity": 3, "raman_active": true, "kinetic_energy": "O 100%", "motion": "stretches Ir–O antisymmetrically"}, {"frequency_cm-1": 421, "symmetry": "A", "relative_intensity": null, "raman_active": true, "kinetic_energy": "O 99%", "motion": "stretches Ir–O antisymmetrically"}, {"frequency_cm-1": 422, "symmetry": "B2 (∥ b)", "relative_intensity": 1, "raman_active": true, "kinetic_energy": "O 98%", "motion": "stretches Ir–O antisymmetrically"}, {"frequency_cm-1": 427, "symmetry": "B2 (∥ b)", "relative_intensity": 0, "raman_active": true, "kinetic_energy": "O 95%"}, {"frequency_cm-1": 480, "symmetry": "B3 (∥ a)", "relative_intensity": 0, "raman_active": true, "kinetic_energy": "O 92%", "motion": "stretches Ir–O"}, {"frequency_cm-1": 482, "symmetry": "B1 (∥ c)", "relative_intensity": 0, "raman_active": true, "kinetic_energy": "O 92%", "motion": "stretches Ir–O"}, {"frequency_cm-1": 520, "symmetry": "A", "relative_intensity": null, "raman_active": true, "kinetic_energy": "O 97%", "motion": "stretches Ir–O"}, {"frequency_cm-1": 520, "symmetry": "B2 (∥ b)", "relative_intensity": 3, "raman_active": true, "kinetic_energy": "O 97%", "motion": "stretches Ir–O"}, {"frequency_cm-1": 530, "symmetry": "B3 (∥ a)", "relative_intensity": 1, "raman_active": true, "kinetic_energy": "O 94%", "motion": "stretches Ir–O antisymmetrically"}, {"frequency_cm-1": 535, "symmetry": "B1 (∥ c)", "relative_intensity": 0, "raman_active": true, "kinetic_energy": "O 95%", "motion": "stretches Ir–O antisymmetrically"}, {"frequency_cm-1": 552, "symmetry": "A", "relative_intensity": null, "raman_active": true, "kinetic_energy": "O 88%", "motion": "stretches Ir–O"}, {"frequency_cm-1": 555, "symmetry": "B2 (∥ b)", "relative_intensity": 76, "raman_active": true, "kinetic_energy": "O 88%", "motion": "stretches Ir–O"}, {"frequency_cm-1": 560, "symmetry": "B1 (∥ c)", "relative_intensity": 1, "raman_active": true, "kinetic_energy": "O 87%", "motion": "stretches Ir–O"}, {"frequency_cm-1": 562, "symmetry": "B3 (∥ a)", "relative_intensity": 70, "raman_active": true, "kinetic_energy": "O 87%", "motion": "stretches Ir–O"}, {"frequency_cm-1": 582, "symmetry": "A", "relative_intensity": null, "raman_active": true, "kinetic_energy": "O 93%", "motion": "stretches Ir–O symmetrically"}, {"frequency_cm-1": 582, "symmetry": "B2 (∥ b)", "relative_intensity": 6, "raman_active": true, "kinetic_energy": "O 93%", "motion": "stretches Ir–O symmetrically"}, {"frequency_cm-1": 604, "symmetry": "B1 (∥ c)", "relative_intensity": 7, "raman_active": true, "kinetic_energy": "O 97%", "motion": "stretches Ir–O antisymmetrically"}, {"frequency_cm-1": 605, "symmetry": "B3 (∥ a)", "relative_intensity": 20, "raman_active": true, "kinetic_energy": "O 97%", "motion": "stretches Ir–O antisymmetrically"}, {"frequency_cm-1": 608, "symmetry": "A", "relative_intensity": null, "raman_active": true, "kinetic_energy": "O 96%", "motion": "stretches Ir–O"}, {"frequency_cm-1": 609, "symmetry": "B2 (∥ b)", "relative_intensity": 17, "raman_active": true, "kinetic_energy": "O 96%", "motion": "stretches Ir–O"}, {"frequency_cm-1": 645, "symmetry": "B1 (∥ c)", "relative_intensity": 100, "raman_active": true, "kinetic_energy": "O 96%", "motion": "stretches Ir–O symmetrically"}, {"frequency_cm-1": 691, "symmetry": "B2 (∥ b)", "relative_intensity": 0, "raman_active": true, "kinetic_energy": "O 97%", "motion": "stretches Ir–O symmetrically"}, {"frequency_cm-1": 700, "symmetry": "B3 (∥ a)", "relative_intensity": 2, "raman_active": true, "kinetic_energy": "O 95%", "motion": "stretches Ir–O symmetrically"}, {"frequency_cm-1": 704, "symmetry": "A", "relative_intensity": null, "raman_active": true, "kinetic_energy": "O 96%", "motion": "stretches Ir–O symmetrically"}]}, "structure": {"cell": {"a": 6.002, "b": 10.365, "c": 17.827}, "sites": [["Ba", "4b", 0, 0.1655, 0.25], ["Ba", "8c", 0.0071, 0.4991, 0.3674], ["Ba", "8c", 0.0231, 0.1629, 0.0155], ["Ir", "8c", 0.0072, 0.1673, 0.6782], ["O", "4a", 0.3689, 0, 0], ["O", "4b", 0, 0.6789, 0.25], ["O", "8c", 0.0203, 0.0118, 0.6192], ["O", "8c", 0.2165, 0.2431, 0.8838], ["O", "8c", 0.2345, 0.0959, 0.7508], ["O", "8c", 0.2416, 0.2392, 0.616]], "relaxed_in": "r²SCAN", "starting_structure": "a guess, made by putting other elements into another crystal's structure, and relaxing or resizing it with learned potentials"}, "ground_state": {"method": "r²SCAN", "program": "dft", "energy_above_hull_meV_per_atom": 0, "magnetic_order": "antiferromagnetic"}, "notes_on_the_results": {"notes": ["In r²SCAN the gap is under 0.3 eV, so the crystal was relaxed again in PBEsol+U, with a U of 2.5 eV on Ir. These results are for that crystal, and the structure that is given is the one from which it began. The new cell is 2.9% smaller, and its gap on the k-mesh is 0.37 eV.", "The Born charges, as means over directions and each element's atoms, are 3.08 for Ba, 3.55 for Ir and −2.25 for O. A line's dipole needn't follow from the mean Born charges, since their principal values run from 0.93 to 5.83 for Ba and from −4.70 to −1.08 for O.", "The remaining notes are on the crystal's structure and ground state.", "The crystal's relaxation began in space group Cmc2_1 with 34 atoms in the primitive cell, and didn't keep that symmetry.", "The ground state's band edges weren't searched for again with spin–orbit coupling, so its gap with that may be too wide.", "Without a U, the gap in r²SCAN of a compound with moments on an open d shell can be several times too narrow.", "By the formula's charges, its Ir has four 5d electrons, and in an octahedron spin–orbit coupling usually leaves such an ion with no moment (J = 0). So the real crystal may well have no moments on Ir, and no order of them. In our tests K₂OsBr₆ and Ba₂YIrO₆ kept their moments even with the coupling, though both are really non-magnetic (Warzanowski et al., doi:10.1103/PhysRevB.108.125120, 2023; and Hammerath et al., arXiv:1707.06027, 2017)."]}, "run_times": {"this_property": ["PBEsol+U single point, 7 runs (68 atoms, spin-polarised): from 29 s (12 k-points) to 1.7 min (48 k-points) on 16 vCPUs (AMD EPYC), summing to 6.2 min.", "PBEsol+U search for the lowest filling of the orbitals (68 atoms, 4 k-points, spin-polarised, light settings): 6.1 min on 16 vCPUs (AMD EPYC).", "PBEsol+U relaxation, 2 runs (68 atoms, spin-polarised): 83 s (40 k-points, 2 steps) and 3.5 min (20 k-points, 12 steps) on 16 vCPUs (AMD EPYC).", "PBEsol+U single point with band energies, 3 runs (68 atoms, 40 k-points, spin-polarised): from 88 s (bands at 10 k-points) to 3.5 min (bands at 59 k-points) on 16 vCPUs (AMD EPYC), summing to 6.7 min.", "PBEsol+U DFPT Γ-point phonons, permittivity and Born charges with their ground state (68 atoms, 40 k-points, further k-points of its own for the field's response, spin-polarised): 94 min on 16 vCPUs (AMD EPYC).", "Together these used 32 vCPU-hours."]}}